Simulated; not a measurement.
{"material": "amorphous Y₅₉Si₄₁ oxide", "nominal_atomic_percent": {"O": 63.03, "Si": 15.16, "Y": 21.81}, "how_its_cells_were_made": "The learned potential PET-MAD-S 1.6 cooled 6 melts of about 100 atoms (starting temperature 4000 to 4400 K) at 87 to 96 K/ps, with its pressure corrected to DFT's, to 45% of their starting temperature, and then to 300 K in a few ps. VASP, in r²SCAN+rVV10 without spin, then relaxed each glass's atoms and volume at 0 K. Springs kept the hot anions from pairing. So fast a quench leaves more disorder than a real glass has, and the composition may really crystallise or unmix.", "cell": "Number 6 of 6. One cell's values scatter about the glass's.", "atoms_in_the_cell": {"O": 63, "Si": 15, "Y": 22}, "structure": {"method": "A learned potential's quench, last relaxed in r²SCAN+rVV10 by our DFT code.", "cubic_cell_side_angstrom": 10.953, "positions_angstrom": {"O": [[4.96, 3.66, 2.67], [4.34, 6.76, 4.06], [8.01, 3.83, 6.43], [9.18, 6.39, 0.67], [8.16, 10.78, 3.6], [6.08, 4.64, 8.23], [6.91, 1.81, 0.76], [9.72, 1.31, 0.65], [2.68, 6.69, 1.03], [1.66, 2.2, 4.28], [10.61, 4.98, 7.33], [0.36, 7.49, 10.93], [7.28, 8.66, 0.51], [2.42, 4.64, 2.5], [10.11, 1.54, 9.04], [10.41, 9.38, 4.45], [7.37, 2.48, 8.82], [0.7, 5.06, 0.56], [4.29, 2.35, 8.24], [10.52, 1.08, 2.96], [0.11, 1.76, 6.66], [1.38, 0.15, 8.54], [2.68, 7.81, 5.74], [0.77, 6.9, 2.63], [1.24, 5.56, 5.12], [6.46, 9.42, 7.73], [5.0, 7.69, 0.94], [6.9, 6.31, 1.96], [6.28, 8.52, 3.16], [9.42, 3.35, 4.33], [3.4, 4.94, 8.16], [7.52, 6.73, 7.82], [1.57, 6.88, 8.29], [1.36, 1.52, 1.01], [4.12, 1.14, 3.67], [5.06, 7.09, 8.94], [10.3, 10.36, 7.17], [2.06, 2.83, 9.32], [0.28, 10.06, 1.26], [5.36, 6.4, 6.39], [8.84, 5.93, 4.89], [2.4, 3.3, 6.63], [4.24, 1.77, 0.43], [2.02, 10.61, 5.73], [8.95, 8.26, 2.77], [8.46, 4.08, 1.88], [6.84, 4.61, 4.24], [10.65, 7.68, 6.76], [3.9, 9.97, 7.84], [8.07, 8.71, 5.31], [7.25, 4.95, 10.62], [3.16, 9.04, 3.29], [4.79, 3.44, 5.36], [4.93, 9.11, 5.4], [5.52, 10.62, 1.66], [8.84, 9.73, 9.61], [3.3, 9.52, 10.54], [4.24, 4.81, 10.91], [5.47, 0.5, 6.22], [6.7, 2.05, 4.04], [5.76, 0.25, 10.03], [9.95, 6.72, 9.06], [9.97, 4.53, 10.03]], "Si": [[5.96, 6.24, 7.87], [3.7, 8.23, 4.55], [5.74, 3.36, 4.03], [8.35, 4.39, 4.94], [0.07, 6.47, 7.8], [5.21, 9.95, 6.87], [10.93, 0.73, 7.91], [7.96, 5.34, 1.06], [8.83, 9.34, 3.97], [3.0, 3.39, 8.14], [1.53, 5.78, 1.79], [6.44, 7.94, 1.68], [5.59, 0.85, 0.62], [0.04, 0.68, 1.49], [10.48, 6.05, 10.63]], "Y": [[0.41, 3.65, 5.55], [3.25, 1.44, 5.59], [3.28, 5.52, 5.87], [0.21, 0.39, 4.93], [3.18, 6.35, 9.8], [0.24, 2.88, 10.46], [2.96, 2.44, 2.42], [1.68, 9.15, 7.24], [6.26, 2.57, 6.98], [6.73, 7.01, 4.73], [5.84, 10.74, 3.8], [3.26, 0.57, 9.58], [10.72, 7.11, 4.52], [2.18, 8.8, 1.35], [5.49, 8.99, 10.03], [8.46, 4.72, 8.46], [8.5, 2.05, 2.63], [9.52, 8.68, 0.59], [8.69, 8.74, 7.64], [8.2, 0.83, 9.96], [4.47, 5.69, 1.93], [5.71, 3.47, 10.19]]}}, "density": {"method": "The volume that VASP's r²SCAN+rVV10 gave after the learned potential's quench.", "known_error": "It was 4% from the measured density (root mean square) in 45 oxide glasses and dense films.", "g_per_cm3": 4.28}, "thermal_conductivity": {"method": "Calculated by the harmonic theory of Allen and Feldman, in r²SCAN+rVV10 without spin, by our plane-wave PAW DFT code. That relaxed the cell's atoms again at its volume, to 0.003 eV/Å, and found its force constants by perturbation theory, at 500 eV and Γ. They were interpolated to 4×4×4 wavevectors, with the long-ranged forces of the Born charges. A mode's diffusivity sums its couplings to the others by the heat flux, and we gave that sum's delta function a Gaussian's standard deviation of 1.2 meV, which is four spacings of the lower half of the modes. The modes have Bose–Einstein statistics, and the structure is frozen at every temperature. Anharmonicity, the long free paths of sound waves, any electrons' heat and a film's interfaces are left out.", "known_error": "It usually reads low, and it failed its check on films. For about 55 bulk oxide glasses at room temperature, it gave a median 0.8 of the measured value, and 0.65 to 1.1 for eight in ten. About a quarter of those were measured as diffusivities, which we multiplied by our own heat capacities. For 19 oxide and nitride films the median was 0.8 too, but that range was 0.5 to 1.6, and it predicted the changes between one laboratory's films no better than assuming none. In–Zn and In–Ga–Zn oxides read 0.45 to 0.75, and no oxide of Hf or Zr could be checked. Other temperatures are nearly unchecked, and the cold values can be much lower still, as Si₃N₄'s was at 100 K.", "at_300_k_w_per_m_k": 0.766, "along_x_y_and_z_at_300_k_w_per_m_k": [0.794, 0.759, 0.746], "by_temperature_w_per_m_k": {"100 K": 0.422, "150 K": 0.564, "200 K": 0.657, "250 K": 0.721, "300 K": 0.766, "400 K": 0.826, "500 K": 0.861, "600 K": 0.883}}, "dielectric_response": {"method": "Perturbation theory in r²SCAN+rVV10 by our DFT code, on a shifted 2×2×2 mesh, with the ions' part from the harmonic modes at Γ. One soft mode can dominate that part in a cell.", "known_error": "These weren't themselves checked against measurements. In 356 oxide cells both constants were a median 2% above those of a method in VASP, whose static constant erred by about 25% against measured oxides. That one was 1.6 to 1.8 times too high for five of nine films with much La or Zr, and only 0.4 to 0.6 of the four highest measured constants, those of Nb₂O₅, SrTa₂O₆, LaLuO₃ and a bismuth borate.", "electronic_dielectric_constant": 3.3, "static_dielectric_constant": 12.5, "mean_born_charges_e": {"O": -2.07, "Si": 3.21, "Y": 3.73}}, "run_times": ["r²SCAN+rVV10 relaxation, perturbation theory with a field and Allen–Feldman sums in our DFT code (100 atoms): 535 s on 16 vCPUs (AMD EPYC)."]}